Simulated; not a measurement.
{"formula": "K2SeBr6", "space_group": "P4/mnc", "property": "dielectric response", "method": {"name": "r²SCAN perturbation theory for the field, and r²SCAN+rVV10 finite displacements for the vibrations, at 0 K", "program": "dft", "known_error": "In our tests against measurements, in r²SCAN, electronic permittivities of main-group and closed-shell compounds were typically 4% too high (65 crystals), and static ones under 20 were 4% off (85, mostly measured at room temperature)."}, "notes": ["The indices and the reflectance, at normal incidence, hold well below the gap and above the vibrations, and the polarisability is by Clausius and Mossotti's relation. A single permittivity is a mean over directions, and the single index and the reflectance follow from the mean electronic permittivity. The principal indices are listed lowest first, and the birefringence is their spread.", "Tensors have x along a and y in the plane of a and b, and a Born tensor is that of the atom at its site's listed position, with a row for each direction of the field. An element's sites are numbered in the structure's order.", "The listed frequencies are harmonic, at Γ and transverse, with each degenerate set given once, and a negative one is imaginary. Stability away from Γ wasn't calculated.", "The remaining notes are on the crystal's structure and ground state.", "The gap of a halide in r²SCAN+rVV10 is typically 25 to 35% too narrow, by our tests."], "caution": "Some of these results are doubtful; see the notes after them.", "structure": {"cell": {"a": 7.163, "c": 10.763}, "sites": [["K", "4d", 0, 0.5, 0.25], ["Se", "2a", 0, 0, 0], ["Br", "4e", 0, 0, 0.2403], ["Br", "8h", 0.2053, 0.2957, 0]], "relaxed_in": "r²SCAN+rVV10", "starting_structure": "a calculated one from the Materials Cloud three-dimensional crystals database, as copied in the data set Massive Atomic Diversity"}, "values": {"static_permittivity": 9.63, "electronic_permittivity": 4.48, "ionic_permittivity": 5.15, "refractive_index": 2.12, "principal_refractive_indices": [2.082, 2.135, 2.135], "birefringence": 0.053, "reflectance_below_the_gap": 0.128, "electronic_polarisability_Å3_per_formula_unit": 35.4, "static_permittivity_tensor": [[10.5, 0, 0], [0, 10.5, 0], [0, 0, 7.84]], "electronic_permittivity_tensor": [[4.56, 0, 0], [0, 4.56, 0], [0, 0, 4.33]], "born_charges_e": [{"site": "K", "mean": 1.25, "tensor": [[1.23, -0.12, 0], [-0.12, 1.23, 0], [0, 0, 1.3]]}, {"site": "Se", "mean": 4.31, "tensor": [[4.4, 0.24, 0], [-0.24, 4.4, 0], [0, 0, 4.12]]}, {"site": "Br1", "mean": -1.07, "tensor": [[-0.42, -0.01, 0], [0.01, -0.42, 0], [0, 0, -2.36]]}, {"site": "Br2", "mean": -1.17, "tensor": [[-1.33, -1.05, 0], [-0.86, -1.68, 0], [0, 0, -0.5]]}], "infrared_active_frequencies_cm-1": [32, 46, 71, 73, 89, 90, 107, 111, 115, 210, 216, 219], "permittivity_that_each_adds": [0.49, 1.31, 0.53, 0.01, 0.69, 0.62, 0.0, 0.01, 0.04, 0.01, 0.99, 0.44], "other_optical_frequencies_cm-1": [-15, 34, 43, 49, 50, 60, 61, 79, 79, 81, 94, 102, 103, 108, 111, 111, 120, 151, 152, 152, 161, 170, 176, 215], "highest_polar_longitudinal_frequency_cm-1": 252}, "ground_state": {"method": "r²SCAN+rVV10", "program": "dft", "energy_above_hull_meV_per_atom": 0, "magnetic_order": "none"}, "notes_on_the_results": {"notes": ["Of the 5.15 that the ions add to the mean permittivity, 1.31 comes from the vibration at 46 cm⁻¹ (kinetic energy 51% K and 46% Br), 0.99 from that at 216 cm⁻¹ (77% Se and 23% Br) and 0.69 from that at 89 cm⁻¹ (69% K and 25% Br).", "The lowest optical vibration's kinetic energy is 76% Br and 24% K, and the highest one's 77% Se and 23% Br.", "The lowest frequency is too near zero to tell whether the crystal would distort, since for such a vibration a real one under 20 cm⁻¹ can't be told from an imaginary one.", "By site, the lowest vibration's kinetic energy is 38% Br1, 38% Br2 and 24% K.", "The structure's symmetry forbids piezoelectricity."]}, "run_times": {"this_property": ["r²SCAN+rVV10 finite-difference Γ-point phonons with their ground state (18 atoms, 36 k-points): 71 s on 16 vCPUs (AMD EPYC).", "r²SCAN DFPT permittivity and Born charges with their ground state (18 atoms, 36 k-points, further k-points of its own for the field's response): 22 s on 16 vCPUs (AMD EPYC).", "Together these used 25 vCPU-minutes."]}}